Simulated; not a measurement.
{"material": "amorphous Si₀.₆Zn₀.₄O₁.₆ on monolayer WSe₂", "family": "amorphous insulators on monolayer channels", "design": {"channel": "WSe2", "host": "Si", "guest": "Zn", "share": 0.4, "nitrogen": 0}, "what": "one periodic stack of amorphous Si₀.₆Zn₀.₄O₁.₆ and monolayer WSe₂, with two interfaces", "formula": "W12Zn22H8O92Se24Si33", "method": "A stack is periodic, with one perfect trigonal prismatic sheet of 12 formula units between the two faces of a film of the insulator. The film was melted and quenched alone by the learned potential PET-MAD, with every mass set to 25 u, and four hydrogens on each face, which extra anions balance (two H₂O in an oxide). Restraints kept it within 21 Å, the anions apart, and each hydrogen on an anion near its face. That potential, with D3's dispersion, laid the sheet on the film and set the stack's height. Then r²SCAN+rVV10 relaxed its atoms for up to about eight steps at Γ, and r²SCAN at one other k-point lined up the sheet and the film's middle by the potentials at their atoms. The insulator's edges are medians over 6 cells of the glass alone, which PET-MAD quenched and r²SCAN relaxed. They are from PBE0 with 1/ε∞ of exact exchange, in one snapshot of PET-MAD's zero-point and 300 K vibrations. The sheet is cut from the 2H crystal, as r²SCAN+rVV10 relaxes that. Its edges are the free sheet's in HSE06, each moved as spin–orbit coupling moves r²SCAN's. The code is our DFT code, but for the crystal, the spin–orbit shifts and the glass's ε∞, which are VASP's. VASP is version 6.6.1, in our patched build r9 for the channel, and its unpatched build for the permittivity. Stacks and cells of the glass are tested by their structures, with limits of our own, and those that fail are left out of the means. A stack fails if its film flew apart in the melt, if its film is polarised, if it holds a molecule of N₂, or if it partly crystallised. A cell of the glass fails for either of the last two reasons, and also counts as partly crystallised if neighbouring cations' bond-order vectors q₆ overlap by over 0.5 on average. One with a bond between two anions is also run in r²SCAN on 2×2×2 k-points, and fails unless it has a gap of at least 0.5 eV there. Any that fail several tests are counted under only one. The method's own check against measurements was made without these tests. A film counts as polarised if its ions' formal charges, such as −2 for O, add up to a dipole of over 15 e Å, or if its potential varies by over 1 eV with depth. That potential is r²SCAN's at the atoms, less the bulk glass's, averaged over each of six layers 3 Å deep, and without the part that the two surfaces share in the median of this design's films.", "check_against_measurements": {"summary": "This method failed its check, against 20 barriers for holes by photoemission on MoS₂ and WS₂ of one or more layers. A change of insulator was 1.31 eV off (root mean square), where 0.5 was allowed and predicting no change gives 1.28. The values were 1.0 eV off, and the worst, one each of TiO₂ and ZnO, 2.5 eV. Three changes of channel on silica were 0.95 eV off, against 0.57. Six conduction edges by internal photoemission were from 0.4 eV too low to 1.4 eV too high. These figures are from before hydrogen was tethered to the anions in the melt. The channel's gap, which the barrier for electrons subtracts, is unchecked, as are the density, the permittivity and the bonds.", "properties": {}}, "caveats": ["A stack has a gap if r²SCAN gives it over 0.3 eV at its one k-point. The others are averaged in, and the mean is unsound if they are the majority.", "By our own rule, a cell is partly crystallised if its cations' strongest Bragg peak is over half a perfect crystal's. Glassy ones have 0.15 to 0.4 of it, and some lie between.", "The hybrid's gaps of these glasses can miss those of real films by about 2 eV either way. Silica's is 9.9 eV against a measured 8.9 (Afanas'ev and Stesmans, 2000).", "The quick quench leaves defects in some films, such as molecules of water, or silicon with under four anions."], "caution": "Some of these results are doubtful; see the notes after them.", "against_photoemission": "This very pair wasn't compared. In the check's SiO₂ on multilayer WSe₂, the insulator's conduction edge over the channel's valence edge is 0.41 eV below one group's measured value. This design may miss by another amount.", "this_stack": {"electron_barrier_ev": 0.933, "hole_barrier_ev": 4.32, "r2scan_gap_at_one_k_point_ev": 2.008}, "mean_of_all_stacks": {"electron_barrier_ev": 1.449, "hole_barrier_ev": 3.807, "percent_with_a_gap": 100.0}, "stacks_in_the_mean": "11 of 16", "partly_crystallised": false, "strongest_bragg_peak_of_the_cations": 0.136, "closest_pair_across_without_hydrogen": {"atoms": "Se–Zn", "angstrom": 2.72}, "hydrogens_on_no_anion": 0, "oxygens_with_two_or_more_hydrogens": 0, "silicons_with_under_four_anions": 0, "quench_ps": 15.0, "structure_from_learned_potential": {"lattice_angstrom": [[11.424, 0.0, 0.0], [-5.712, 9.894, 0.0], [0.0, 0.0, 27.755]], "sites_fractional": [["W", 0.1952, 0.6918, 0.0555], ["Se", 0.8623, 0.3598, 0.9951], ["Se", 0.8608, 0.3568, 0.1149], ["W", 0.362, 0.0248, 0.0541], ["Se", 0.0291, 0.6909, 0.9961], ["Se", 0.0287, 0.6919, 0.1157], ["W", 0.1958, 0.1921, 0.0543], ["Se", 0.8612, 0.8568, 0.9958], ["Se", 0.8633, 0.8602, 0.1156], ["W", 0.3617, 0.5246, 0.0558], ["Se", 0.0287, 0.1918, 0.9946], ["Se", 0.0298, 0.1913, 0.1144], ["W", 0.5281, 0.8584, 0.0552], ["Se", 0.1955, 0.5247, 0.9958], ["Se", 0.1941, 0.5242, 0.1154], ["W", 0.5282, 0.3583, 0.0552], ["Se", 0.1939, 0.0238, 0.9946], ["Se", 0.1961, 0.0255, 0.1139], ["W", 0.6957, 0.692, 0.0567], ["Se", 0.3627, 0.3603, 0.9952], ["Se", 0.3609, 0.3569, 0.1151], ["W", 0.8627, 0.0254, 0.0548], ["Se", 0.5301, 0.691, 0.9967], ["Se", 0.5275, 0.692, 0.1156], ["W", 0.6949, 0.192, 0.0543], ["Se", 0.3613, 0.8567, 0.995], ["Se", 0.3615, 0.8596, 0.1144], ["W", 0.8619, 0.5251, 0.0558], ["Se", 0.5282, 0.1928, 0.9942], ["Se", 0.5282, 0.1905, 0.1145], ["W", 0.0284, 0.8575, 0.0554], ["Se", 0.6961, 0.5275, 0.997], ["Se", 0.6944, 0.5235, 0.116], ["W", 0.028, 0.3576, 0.0551], ["Se", 0.695, 0.0241, 0.9948], ["Se", 0.6964, 0.0267, 0.1141], ["O", 0.9276, 0.2226, 0.3136], ["Si", 0.6322, 0.6732, 0.654], ["Si", 0.7759, 0.5539, 0.8681], ["Si", 0.0651, 0.3895, 0.6897], ["O", 0.3896, 0.0105, 0.5458], ["Zn", 0.516, 0.2607, 0.8939], ["Si", 0.3169, 0.314, 0.8514], ["O", 0.4026, 0.5481, 0.4521], ["O", 0.485, 0.0678, 0.7158], ["O", 0.0054, 0.3326, 0.7417], ["O", 0.5295, 0.7246, 0.8218], ["Si", 0.1783, 0.5888, 0.5068], ["Zn", 0.9802, 0.2445, 0.5018], ["O", 0.7171, 0.1803, 0.2602], ["O", 0.8131, 0.0311, 0.6089], ["Si", 0.776, 0.6684, 0.4924], ["Si", 0.4786, 0.4776, 0.4783], ["O", 0.196, 0.1164, 0.2281], ["O", 0.1041, 0.9885, 0.3096], ["Zn", 0.2001, 0.8095, 0.4255], ["O", 0.5887, 0.8869, 0.5193], ["O", 0.1713, 0.2966, 0.8449], ["O", 0.1295, 0.0877, 0.6389], ["O", 0.8193, 0.5239, 0.2965], ["Si", 0.0744, 0.664, 0.7028], ["O", 0.5181, 0.8653, 0.2033], ["O", 0.1304, 0.3595, 0.3742], ["O", 0.8371, 0.5004, 0.8263], ["O", 0.8642, 0.2274, 0.4052], ["Si", 0.4951, 0.066, 0.592], ["O", 0.1874, 0.9188, 0.4785], ["O", 0.6016, 0.7537, 0.3552], ["O", 0.4406, 0.148, 0.6269], ["Si", 0.5485, 0.5913, 0.828], ["O", 0.5283, 0.4008, 0.4419], ["O", 0.474, 0.9274, 0.6184], ["O", 0.5263, 0.5308, 0.7726], ["O", 0.7493, 0.3759, 0.6573], ["Zn", 0.4446, 0.7354, 0.4803], ["Si", 0.212, 0.2312, 0.5184], ["Si", 0.6418, 0.074, 0.8421], ["Si", 0.4445, 0.7797, 0.8549], ["O", 0.6713, 0.43, 0.9004], ["Si", 0.3606, 0.4291, 0.6718], ["O", 0.8718, 0.7669, 0.327], ["Si", 0.2182, 0.0167, 0.2691], ["O", 0.1755, 0.8913, 0.232], ["O", 0.3731, 0.2824, 0.8004], ["Si", 0.202, 0.6416, 0.7946], ["O", 0.9023, 0.6725, 0.8986], ["O", 0.5946, 0.1856, 0.8474], ["Si", 0.5276, 0.631, 0.3177], ["Si", 0.703, 0.1874, 0.413], ["O", 0.173, 0.8081, 0.6738], ["O", 0.6002, 0.0875, 0.3728], ["Si", 0.2372, 0.9692, 0.5309], ["O", 0.9447, 0.9638, 0.3849], ["Zn", 0.414, 0.5602, 0.5763], ["O", 0.4912, 0.8495, 0.7205], ["O", 0.1423, 0.2019, 0.465], ["O", 0.1316, 0.6974, 0.7575], ["O", 0.5616, 0.9412, 0.2956], ["O", 0.6397, 0.0384, 0.7859], ["Si", 0.9671, 0.3113, 0.3621], ["Zn", 0.7836, 0.2133, 0.633], ["O", 0.916, 0.6228, 0.6991], ["O", 0.1062, 0.2462, 0.5532], ["O", 0.2185, 0.3233, 0.2875], ["O", 0.2562, 0.6986, 0.4632], ["Zn", 0.7743, 0.9679, 0.6735], ["O", 0.5823, 0.7085, 0.6035], ["O", 0.5422, 0.9346, 0.8711], ["Si", 0.0104, 0.8878, 0.3531], ["Si", 0.4749, 0.8195, 0.2586], ["Si", 0.7629, 0.6089, 0.3239], ["Si", 0.6876, 0.9897, 0.4779], ["O", 0.0824, 0.6692, 0.3039], ["O", 0.785, 0.5464, 0.4653], ["O", 0.2742, 0.5655, 0.7704], ["O", 0.9475, 0.418, 0.258], ["O", 0.7145, 0.5503, 0.3779], ["Si", 0.2438, 0.4314, 0.3262], ["O", 0.3739, 0.3985, 0.6157], ["Si", 0.2363, 0.7015, 0.3145], ["O", 0.4284, 0.4801, 0.8614], ["O", 0.94, 0.1957, 0.2205], ["Zn", 0.3716, 0.8913, 0.6775], ["O", 0.0947, 0.434, 0.4837], ["Zn", 0.1286, 0.9282, 0.6439], ["O", 0.6109, 0.5937, 0.5078], ["O", 0.9288, 0.6078, 0.6094], ["Si", 0.817, 0.5381, 0.6534], ["Si", 0.8827, 0.2541, 0.2604], ["Si", 0.0005, 0.6937, 0.5616], ["O", 0.3646, 0.3679, 0.516], ["O", 0.6261, 0.8884, 0.4312], ["O", 0.6972, 0.6323, 0.8459], ["O", 0.7261, 0.7941, 0.6889], ["O", 0.5964, 0.3424, 0.7494], ["O", 0.0828, 0.8276, 0.3843], ["O", 0.3195, 0.7879, 0.3612], ["O", 0.0838, 0.5259, 0.829], ["Zn", 0.5257, 0.8788, 0.3681], ["O", 0.3069, 0.611, 0.5397], ["O", 0.1255, 0.854, 0.5721], ["O", 0.7185, 0.0883, 0.6961], ["Zn", 0.6279, 0.9058, 0.5879], ["O", 0.6993, 0.3258, 0.4121], ["O", 0.0921, 0.5437, 0.6802], ["Zn", 0.0084, 0.1492, 0.6133], ["Zn", 0.0981, 0.2092, 0.2429], ["O", 0.3983, 0.5059, 0.3453], ["O", 0.2359, 0.1132, 0.542], ["O", 0.2165, 0.4072, 0.6839], ["O", 0.481, 0.6842, 0.2713], ["O", 0.6668, 0.1191, 0.4662], ["Zn", 0.9781, 0.0061, 0.4521], ["Zn", 0.1059, 0.3599, 0.7971], ["Zn", 0.6956, 0.3378, 0.8037], ["O", 0.3676, 0.0885, 0.2891], ["O", 0.3162, 0.7765, 0.2645], ["Si", 0.5868, 0.013, 0.7307], ["O", 0.8818, 0.7098, 0.5362], ["O", 0.2132, 0.5495, 0.3118], ["O", 0.34, 0.2292, 0.8925], ["Zn", 0.215, 0.4091, 0.4385], ["O", 0.6281, 0.5829, 0.2964], ["O", 0.8524, 0.0593, 0.4869], ["O", 0.3918, 0.6863, 0.9028], ["O", 0.3197, 0.7707, 0.8243], ["O", 0.695, 0.5734, 0.6471], ["O", 0.7982, 0.1362, 0.8592], ["O", 0.9775, 0.2908, 0.6453], ["Si", 0.9552, 0.5165, 0.3017], ["O", 0.4795, 0.5866, 0.6827], ["Zn", 0.3093, 0.2007, 0.6136], ["O", 0.0682, 0.6196, 0.5328], ["O", 0.9541, 0.4439, 0.3528], ["O", 0.398, 0.3357, 0.7055], ["Zn", 0.5706, 0.2456, 0.6838], ["Zn", 0.4497, 0.6749, 0.7426], ["Zn", 0.7494, 0.8267, 0.3989], ["O", 0.6529, 0.1574, 0.5814], ["Si", 0.6828, 0.4529, 0.4234], ["Si", 0.4733, 0.3705, 0.758], ["O", 0.8178, 0.8006, 0.4608], ["Zn", 0.513, 0.0839, 0.3131], ["H", 0.6097, 0.9342, 0.1968], ["H", 0.2179, 0.8372, 0.2374], ["H", 0.1889, 0.0785, 0.1961], ["H", 0.6785, 0.0836, 0.2684], ["H", 0.993, 0.5191, 0.8286], ["H", 0.8982, 0.7535, 0.9036], ["H", 0.8254, 0.1835, 0.8894], ["H", 0.3717, 0.594, 0.898]]}, "structure_after_r2scan": {"lattice_angstrom": [[11.424, 0.0, 0.0], [-5.712, 9.894, 0.0], [0.0, 0.0, 27.755]], "sites_fractional": [["W", 0.2197, 0.7259, 0.0548], ["Se", 0.8879, 0.3941, 0.9941], ["Se", 0.8852, 0.3914, 0.115], ["W", 0.3852, 0.0579, 0.0537], ["Se", 0.0536, 0.7259, 0.9949], ["Se", 0.0533, 0.7255, 0.1154], ["W", 0.2204, 0.2269, 0.0541], ["Se", 0.8868, 0.8922, 0.9948], ["Se", 0.8871, 0.8934, 0.1155], ["W", 0.3858, 0.5588, 0.0547], ["Se", 0.0529, 0.2262, 0.9942], ["Se", 0.0544, 0.2258, 0.1151], ["W", 0.5524, 0.893, 0.0544], ["Se", 0.2181, 0.558, 0.9949], ["Se", 0.2196, 0.5592, 0.1152], ["W", 0.5529, 0.3942, 0.0541], ["Se", 0.2176, 0.0581, 0.9942], ["Se", 0.2207, 0.0599, 0.1141], ["W", 0.7212, 0.7263, 0.0554], ["Se", 0.3861, 0.3943, 0.9938], ["Se", 0.3865, 0.3925, 0.1147], ["W", 0.8871, 0.0595, 0.0548], ["Se", 0.5549, 0.726, 0.9951], ["Se", 0.553, 0.7256, 0.1143], ["W", 0.7207, 0.227, 0.0538], ["Se", 0.3855, 0.8909, 0.9937], ["Se", 0.3857, 0.8933, 0.1144], ["W", 0.8866, 0.5591, 0.0549], ["Se", 0.5515, 0.2259, 0.9937], ["Se", 0.5527, 0.226, 0.1136], ["W", 0.0527, 0.8919, 0.0551], ["Se", 0.721, 0.5614, 0.9949], ["Se", 0.7195, 0.5583, 0.1153], ["W", 0.0525, 0.392, 0.0551], ["Se", 0.7206, 0.0591, 0.9942], ["Se", 0.7198, 0.0607, 0.1143], ["O", 0.8985, 0.206, 0.3176], ["Si", 0.6235, 0.6649, 0.6546], ["Si", 0.7795, 0.56, 0.8653], ["Si", 0.0595, 0.3792, 0.6903], ["O", 0.3845, 0.0031, 0.5462], ["Zn", 0.5176, 0.2598, 0.8989], ["Si", 0.3185, 0.3127, 0.8524], ["O", 0.3931, 0.5394, 0.4523], ["O", 0.4729, 0.059, 0.7153], ["O", 0.001, 0.3243, 0.7426], ["O", 0.5244, 0.7195, 0.8195], ["Si", 0.1689, 0.5788, 0.5075], ["Zn", 0.9723, 0.2358, 0.5018], ["O", 0.7008, 0.1843, 0.2579], ["O", 0.8056, 0.0199, 0.6105], ["Si", 0.7678, 0.6622, 0.4927], ["Si", 0.4706, 0.4701, 0.4783], ["O", 0.1955, 0.1115, 0.2319], ["O", 0.1071, 0.9798, 0.3125], ["Zn", 0.1962, 0.8002, 0.4238], ["O", 0.58, 0.8762, 0.5198], ["O", 0.173, 0.2966, 0.8456], ["O", 0.124, 0.0772, 0.6376], ["O", 0.8155, 0.5133, 0.2975], ["Si", 0.0689, 0.6543, 0.7025], ["O", 0.5264, 0.8709, 0.2083], ["O", 0.1195, 0.3449, 0.3742], ["O", 0.8391, 0.5046, 0.8233], ["O", 0.8595, 0.2236, 0.4096], ["Si", 0.4907, 0.059, 0.5922], ["O", 0.1867, 0.9085, 0.4776], ["O", 0.5846, 0.7306, 0.3578], ["O", 0.4373, 0.1424, 0.6266], ["Si", 0.55, 0.59, 0.8268], ["O", 0.5216, 0.3957, 0.4415], ["O", 0.4688, 0.92, 0.6185], ["O", 0.5261, 0.5258, 0.7718], ["O", 0.7422, 0.3688, 0.6568], ["Zn", 0.4354, 0.725, 0.4819], ["Si", 0.2036, 0.2213, 0.5178], ["Si", 0.6368, 0.0673, 0.843], ["Si", 0.4405, 0.7728, 0.8547], ["O", 0.6693, 0.4331, 0.895], ["Si", 0.3551, 0.4193, 0.6727], ["O", 0.8665, 0.7585, 0.3252], ["Si", 0.2221, 0.0115, 0.2716], ["O", 0.179, 0.8889, 0.2333], ["O", 0.3707, 0.2783, 0.8009], ["Si", 0.1975, 0.6345, 0.7945], ["O", 0.9057, 0.6757, 0.8964], ["O", 0.5938, 0.181, 0.851], ["Si", 0.5178, 0.6138, 0.3178], ["Si", 0.6963, 0.1808, 0.415], ["O", 0.1662, 0.7973, 0.6725], ["O", 0.5985, 0.0842, 0.3736], ["Si", 0.2327, 0.9603, 0.5302], ["O", 0.9346, 0.9526, 0.384], ["Zn", 0.403, 0.5496, 0.5778], ["O", 0.4847, 0.8438, 0.7207], ["O", 0.1329, 0.193, 0.4646], ["O", 0.1279, 0.6903, 0.7567], ["O", 0.5545, 0.9232, 0.3011], ["O", 0.629, 0.0351, 0.7861], ["Si", 0.9564, 0.3013, 0.3643], ["Zn", 0.7775, 0.2063, 0.6336], ["O", 0.9107, 0.6139, 0.6991], ["O", 0.0985, 0.2354, 0.5532], ["O", 0.187, 0.3142, 0.2844], ["O", 0.2494, 0.6882, 0.4642], ["Zn", 0.7636, 0.9617, 0.6758], ["O", 0.5734, 0.6987, 0.6038], ["O", 0.5378, 0.9271, 0.8713], ["Si", 0.0031, 0.8765, 0.3534], ["Si", 0.4728, 0.8098, 0.2614], ["Si", 0.7587, 0.5997, 0.3236], ["Si", 0.6792, 0.9804, 0.4786], ["O", 0.0782, 0.6618, 0.3044], ["O", 0.7773, 0.5401, 0.4661], ["O", 0.2686, 0.5581, 0.7695], ["O", 0.9464, 0.4064, 0.2612], ["O", 0.7109, 0.5439, 0.3781], ["Si", 0.2312, 0.4192, 0.3256], ["O", 0.3683, 0.389, 0.6164], ["Si", 0.2325, 0.6982, 0.3166], ["O", 0.4319, 0.4791, 0.8606], ["O", 0.9139, 0.1703, 0.2243], ["Zn", 0.3641, 0.8813, 0.6772], ["O", 0.0864, 0.4248, 0.4838], ["Zn", 0.1213, 0.9175, 0.6436], ["O", 0.6025, 0.587, 0.5078], ["O", 0.9208, 0.6026, 0.6093], ["Si", 0.8101, 0.5312, 0.6536], ["Si", 0.8673, 0.241, 0.263], ["Si", 0.9928, 0.6867, 0.5612], ["O", 0.3561, 0.3587, 0.5156], ["O", 0.6213, 0.8812, 0.4312], ["O", 0.7016, 0.6397, 0.8433], ["O", 0.7159, 0.7869, 0.6893], ["O", 0.5946, 0.3344, 0.7512], ["O", 0.0654, 0.81, 0.3866], ["O", 0.3097, 0.7858, 0.364], ["O", 0.0787, 0.5195, 0.8286], ["Zn", 0.5199, 0.8737, 0.3705], ["O", 0.2955, 0.5991, 0.5413], ["O", 0.1197, 0.8461, 0.5712], ["O", 0.7086, 0.0838, 0.6965], ["Zn", 0.6215, 0.896, 0.5885], ["O", 0.6934, 0.3196, 0.414], ["O", 0.0869, 0.5336, 0.68], ["Zn", 0.001, 0.1383, 0.6136], ["Zn", 0.0777, 0.1851, 0.2403], ["O", 0.3873, 0.4808, 0.3419], ["O", 0.2289, 0.1035, 0.5406], ["O", 0.2093, 0.3934, 0.6843], ["O", 0.4756, 0.6711, 0.2714], ["O", 0.6559, 0.1084, 0.4675], ["Zn", 0.9656, 0.9975, 0.451], ["Zn", 0.103, 0.355, 0.7982], ["Zn", 0.6921, 0.3347, 0.8087], ["O", 0.3722, 0.08, 0.2914], ["O", 0.3142, 0.7683, 0.2665], ["Si", 0.5766, 0.0077, 0.7314], ["O", 0.875, 0.7053, 0.5362], ["O", 0.2131, 0.5481, 0.3176], ["O", 0.3418, 0.2296, 0.8938], ["Zn", 0.206, 0.4013, 0.438], ["O", 0.6232, 0.5717, 0.2964], ["O", 0.8438, 0.0504, 0.4879], ["O", 0.3904, 0.6784, 0.902], ["O", 0.3153, 0.7635, 0.8241], ["O", 0.6879, 0.5664, 0.6481], ["O", 0.7945, 0.1238, 0.8569], ["O", 0.9704, 0.2804, 0.646], ["Si", 0.9527, 0.5084, 0.3034], ["O", 0.4708, 0.5782, 0.683], ["Zn", 0.304, 0.1919, 0.6127], ["O", 0.0576, 0.6093, 0.5327], ["O", 0.9507, 0.4382, 0.3552], ["O", 0.397, 0.329, 0.7061], ["Zn", 0.5646, 0.239, 0.6852], ["Zn", 0.4461, 0.6703, 0.7435], ["Zn", 0.7396, 0.8149, 0.3978], ["O", 0.6488, 0.1489, 0.5814], ["Si", 0.6766, 0.4468, 0.4238], ["Si", 0.4727, 0.3647, 0.7589], ["O", 0.8086, 0.7936, 0.4606], ["Zn", 0.5321, 0.0837, 0.3076], ["H", 0.5916, 0.8518, 0.1936], ["H", 0.2195, 0.8328, 0.2372], ["H", 0.202, 0.0811, 0.1997], ["H", 0.6661, 0.1133, 0.2332], ["H", 0.9881, 0.5147, 0.8282], ["H", 0.9137, 0.7634, 0.8972], ["H", 0.8229, 0.143, 0.8899], ["H", 0.375, 0.5875, 0.8976]]}, "definitions": "The barrier for holes is the channel's valence edge less the insulator's, and that for electrons is the insulator's conduction edge less the channel's. By our own rule, the glass's valence edge passes over one filled level for every 20 anions, which in oxides usually puts it 0.2 to 0.7 eV under the highest, and with nitrogen can put it further. Its conduction edge passes over up to as many empty levels that are spread over fewer than ten atoms.", "notes_on_the_results": {"caveats": ["The barriers rest on the dipoles of the film's faces, which the potential and the assumed amount of hydrogen set, and the standard errors leave that out. The potential feels no long-range field, and nothing keeps a film unpolarised. So a stack's barriers are for the film's middle, between faces whose own can differ by up to 1 eV in the stacks that count. An insulator that is grown on a sheet may meet it quite differently, and its screening of the sheet's gap isn't included."]}, "run_times": ["r²SCAN and HSE06 on the channel in our DFT code, 2 runs (3 to 12 atoms): 24 to 45 s each on 16 vCPUs (AMD EPYC, Intel Xeon).", "melt, quench and vibrations of the glass with PET-MAD, 6 runs (122 atoms): 2,697 to 2,878 s each on 4 vCPUs (AMD EPYC).", "r²SCAN relaxation of the glass in our DFT code, 6 runs (122 atoms): 126 to 571 s each on 16 vCPUs (AMD EPYC).", "levels of the glass in our DFT code, once with HSE06 and twice with dielectric-dependent PBE0, 6 runs (122 atoms): 327 to 567 s each on 16 vCPUs (AMD EPYC, Intel Xeon).", "melt and quench of the film with PET-MAD, 16 runs (155 atoms): 1,751 to 3,048 s each on 4 vCPUs (AMD EPYC).", "relaxation of the sheet on the film with PET-MAD and D3, 16 runs (191 atoms): 225 to 1,065 s each on 4 vCPUs (AMD EPYC).", "r²SCAN+rVV10 relaxation of the stack in our DFT code, 16 runs (191 atoms): 89 to 260 s each on 16 vCPUs (AMD EPYC, Intel Xeon)."]}